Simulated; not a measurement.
{"formula": "Ba3MgTe2O9", "space_group": "P-3m1", "property": "orbital make-up of the electronic states", "method": {"name": "r²SCAN, with Löwdin's projections of the states", "program": "our DFT code", "known_error": "In our tests on 61 crystals, our DFT code and VASP agreed within 0.05 eV on a centre and 1 point on a share nine times in ten, but another choice of orbitals often changes a share by 10 to 60% of itself, and typically moves a centre by 0.1 eV, or by 0.3 for an early metal's d and 0.7 for a metal's p."}, "notes": ["Our DFT code projects the states on free atoms' orbitals, made orthogonal by Löwdin's method, and our own script averages over energy, so counts and shares are approximate.", "A shell's centre is the mean energy of the middle 80% of its filled states, over all its element's atoms, and its marks are the means around their 10% and 90% points. Its count includes its share of the bonds, so a formally empty shell has one too.", "What a shell has below the lowest energy that is counted, as in the 2s bands of N, O and F, is left out, so its count can be short.", "Energies are from the Fermi level, and states are counted down to −12 eV, or −17 for Ba 5p and Te 5s. A shell may have gaps between its marks, so its centre is a mean and needn't be a level. Weight in a distant band can pull a mark far out, and the centre too.", "Densities of states are of both spins, and are converged to about 5%, except beside narrow peaks and in dips. Those at the Fermi level are averaged over about 0.1 eV, so beside a steep edge they take in its tail.", "The rest of the states lies in shells that aren't named, such as most elements' outer s, or in no orbital, as between the atoms. Most metals' empty p shells aren't projected on, so their neighbours' counts and shares take in part of that weight.", "The empty d shell of Ba is projected on for the shares, and not for the counts.", "The d shell of Ba is wide enough to take in part of the neighbours' states, so its weight at the Fermi level can be too high.", "These states are calculated without spin–orbit coupling, which would split Ba 5p and Te 5p."], "caution": "The crystal's structure or ground state is in some doubt; see the notes after the results.", "structure": {"cell": {"a": 5.878, "c": 7.197}, "sites": [["Ba", "1a", 0, 0, 0], ["Ba", "2d", "1/3", "2/3", 0.3327], ["Mg", "1b", 0, 0, 0.5], ["Te", "2d", "1/3", "2/3", 0.8192], ["O", "3e", 0.5, 0, 0], ["O", "6i", 0.1729, 0.8271, 0.6682]], "relaxed_in": "r²SCAN", "starting_structure": "a calculated one from the Alexandria database"}, "values": {"filled_shells": {"Ba 5p": {"electrons_per_atom": 5.9, "centre_eV": -13.1, "lower_mark_eV": -13.4, "upper_mark_eV": -12.2}, "Te 5s": {"electrons_per_atom": 1.1, "centre_eV": -10.01, "lower_mark_eV": -13.2, "upper_mark_eV": -1.0}, "Te 5p": {"electrons_per_atom": 1.5, "centre_eV": -7.3, "lower_mark_eV": -8.3, "upper_mark_eV": -4.2}, "O 2p": {"electrons_per_atom": 5.1, "centre_eV": -4.45, "lower_mark_eV": -7.3, "upper_mark_eV": -3.2}}, "states_at_the_fermi_level_per_eV_per_atom": 0.009, "mean_states_per_eV_per_atom_in_ranges_from_the_fermi_level": {"−1.5 to 0 eV": 0.06, "−0.3 to 0 eV": 0.014, "0 to 0.3 eV": 0.022, "0 to 1.5 eV": 0.085}, "shares_at_the_fermi_level_percent": {"O 2p": 56, "Te 5s": 29, "Te 5p": 8, "the rest": 7}, "states_at_the_fermi_level_per_eV_per_atom_of_its_element": {"Ba 5d": 0.0, "Te 5s": 0.02, "Te 5p": 0.006, "O 2p": 0.009}}, "ground_state": {"method": "r²SCAN", "program": "our DFT code", "energy_above_hull_meV_per_atom": 96, "magnetic_order": "none"}, "notes_on_the_results": {"notes": ["Within 1.5 eV of the Fermi level the density of states, per eV and atom and averaged over about 0.1 eV, is highest (0.16) at +0.50 eV. It stays above half of that from +0.33 to +1.18 eV. Unaveraged, it is under 0.002, as in a gap or a very light band, from about −0.13 to +0.13 eV.", "The remaining notes are on the crystal's structure and ground state.", "The ground state's bands, in r²SCAN, touch or overlap only slightly, and that functional can close a real gap."]}, "run_times": {"this_property": ["Our DFT code, r²SCAN single point with density of states, 2 runs (15 atoms, 245 k-points, 1,521-point k-mesh for the density of states): 15 s each on 16 vCPUs (AMD EPYC).", "Of these, the runs added for the analysis of the shells (methods run: r²SCAN) used 4.0 vCPU-minutes.", "Of these, the runs added for the analysis of the Fermi level (methods run: r²SCAN) used 4.0 vCPU-minutes.", "A calculation may also rest on runs that weren't added for it."]}}